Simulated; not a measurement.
{"formula": "Ga2UBr6", "space_group": "P2_1/c", "property": "magnetic ground state among collinear orders", "method": {"name": "r²SCAN+U (U = 1 eV on uranium)", "program": "dft", "known_error": "On oxides and halides of Ce and uranium we have tested it on only two measured magnets, which are too few to give its error."}, "notes": ["The moments are spins alone, and a site's is that within a sphere whose radius is about 0.4 of its atom's shortest bond.", "A label such as Br2 counts that element's sites, in the structure's order.", "The values with spin–orbit coupling rest on a further run, with no atom moved and the spins started along c. All the others leave it out. A small change in an actinide's spin doesn't show that the coupling matters little.", "The moments on uranium are the spins alone, without the orbital moment, which opposes the spin and is usually as large or larger. The real moments on uranium, and their order, may be quite different, or they may vanish.", "In our tests on UO₂, CeO₂ and CeF₃, the gap in r²SCAN+U was about 1 to 3 eV too narrow (against the measured gaps in Chen and Kaltsoyannis, J. Phys. Chem. C 126, 11426, 2022; Lukens et al., Chemical Science, 2023; and Itoh et al., Journal of Luminescence, 2009)."], "caution": "Some of these results are doubtful; see the notes after them.", "structure": {"cell": {"a": 7.418, "b": 7.968, "c": 12.464, "beta": 121.41}, "sites": [["Ga", "4e", 0.3308, 0.1127, 0.8021], ["U", "2a", 0, 0, 0], ["Br", "4e", 0.1023, 0.0378, 0.2469], ["Br", "4e", 0.2379, 0.7086, 0.0676], ["Br", "4e", 0.3665, 0.1792, 0.0479]], "relaxed_in": "r²SCAN+U (U = 1 eV on uranium)", "starting_structure": "a calculated one from the Alexandria database"}, "values": {"magnetic_order": "ferromagnetic", "kind_of_order_is_decided_in_this_method": false, "net_moment_μB_per_formula_unit": 2.0, "magnetisation_T": 0.074, "site_moments_μB": {"U": 1.95, "Br2": -0.03}, "with_spin_orbit": {"sizes_of_spin_moments_μB": {"U": 1.84}, "net_spin_moment_μB_per_formula_unit": 1.91}, "without_it_on_the_same_k_points": {"sizes_of_spin_moments_μB": {"U": 1.95}, "net_spin_moment_μB_per_formula_unit": 2.0}, "list_of_orders": [{"order": "spins opposed in none of the U–U pairs at 7.40 Å and all at 7.42 Å", "energy_meV_per_magnetic_atom": -0.2}, {"order": "spins opposed in all of the U–U pairs at 7.40 Å and all at 7.42 Å", "energy_meV_per_magnetic_atom": -0.2}, {"order": "parallel spins", "energy_meV_per_magnetic_atom": 0}, {"order": "spins opposed in half of the U–U pairs at 7.40 Å and all at 7.42 Å", "energy_meV_per_magnetic_atom": 0.0}]}, "ground_state": {"method": "r²SCAN+U", "program": "dft", "energy_above_hull_meV_per_atom": 98}, "notes_on_the_results": {"notes": ["By their coarse meshes of k-points, the list's energies can be several meV off.", "The magnetic order is undecided, since the lowest states are too close to rank with confidence. One of them has opposed spins and no net moment, and the values are for another. The spins lie 7.4 Å or more apart and hardly couple, so they would be paramagnetic at all but the lowest temperatures.", "No state is clearly lower than this one, of those found from seven collinear starts. The list's distances and energies, per U, are from rougher runs with fewer k-points, on the structure relaxed from parallel spins. With the full k-points, and relaxed only where that promised a gain, the best other state lies 0.1 meV per U lower. That is so slight that parallel spins are shown by convention. The gap depends on the order: in r²SCAN+U and on the same k-points, another state, with opposed spins and no net moment, has a gap that is 0.06 eV wider. The list leaves out further states, from 0.0 up.", "The electrons with a U may settle in several states, and this is the lowest that a search found in this cell."]}}